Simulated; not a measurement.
{"formula": "RaAm(PO4)2", "space_group": "C2/c", "property": "refractive index and optical absorption", "method": {"name": "r²SCAN by independent particles, moved to HSE06's gap, without excitons, local fields, phonons or spin–orbit coupling", "program": "dft", "known_error": "We have no test on magnets, and in our tests on 54 other crystals with direct gaps over 1.2 eV, it missed the refractive index measured below the gap by 3% on average."}, "notes": ["Spin–orbit coupling, which is left out, splits a partly filled f shell, and may change the gap and this spectrum markedly.", "The onsets share the error of HSE06's gap. We have no test on such magnets, and in our tests on four magnetic dioxides of actinides HSE06 missed the measured gap by 0.3 eV on average.", "Coordinates of k are in the reciprocal axes of the conventional cell.", "The remaining notes are on the crystal's structure and ground state.", "Nearly all the compounds of Am and Ra from which the hull is built are copies of like elements' compounds, so a missing competing phase is likelier than usual.", "A partly filled 5f shell has several states in r²SCAN, and a calculation can end in one that is up to 0.1 eV per atom above the lowest, with another gap and another ranking of the magnetic orders. In our tests against measurement, r²SCAN bound trivalent americium too weakly, by about 0.8 eV for each Am atom, and tetravalent by 0.4. So it can make americium divalent where it really isn't.", "r²SCAN puts the filled 5f levels of americium too high and the empty ones too low, so the real gap may be much wider than r²SCAN's, as it was by 1.5 to 2 eV in our tests of three dioxides.", "r²SCAN can choose the wrong magnetic order, or give one to a crystal that really has none."], "caution": "Some of these results are doubtful; see the notes after them.", "structure": {"cell": {"a": 13.124, "b": 5.345, "c": 9.363, "beta": 103.03}, "sites": [["Ra", "4c", 0.25, 0.25, 0], ["Am", "4e", 0, 0.1924, 0.25], ["P", "8f", 0.0871, 0.2572, 0.6129], ["O", "8f", 0.0285, 0.1908, 0.9104], ["O", "8f", 0.1133, 0.4896, 0.1901], ["O", "8f", 0.1216, 0.272, 0.4652], ["O", "8f", 0.1455, 0.0398, 0.7069]], "relaxed_in": "r²SCAN", "starting_structure": "a guess, made by putting other elements into another crystal's structure, with its cell estimated from like compounds, by learned potentials and a fit to DFT's volumes"}, "values": {"refractive_index_at_long_wavelengths": 1.96, "electronic_permittivity": 3.85, "refractive_index_at_589_nm": 2.3, "refractive_index_at_589_nm_by_polarisation": {"at 6° from a": 2.03, "along b": 2.28, "nearly perpendicular to the ab plane": 2.59}, "birefringence_at_long_wavelengths": 0.154, "birefringence_at_589_nm": 0.562, "abbe_number": null, "onset_of_direct_absorption_at_1_per_μm_eV": 2.07, "onset_above_band_gap_eV": 0.04, "onset_of_direct_absorption_at_10_per_μm_eV": 2.71, "direct_absorption_at_589_nm_per_μm": 2.1, "efficiency_of_an_ideal_solar_cell_0.5_μm_thick_by_direct_absorption_percent": 20.5}, "ground_state": {"method": "r²SCAN", "program": "dft", "energy_above_hull_meV_per_atom": 0, "magnetic_order": "ferromagnetic", "kind_of_order_is_decided_in_this_method": false}, "notes_on_the_results": {"notes": ["Every transition is moved up by 1.43 eV, which makes the least direct gap 2.07 eV, as in HSE06. The band gap in HSE06 is 2.03 eV, and without phonons nothing is absorbed between the two.", "The transition across r²SCAN's least direct gap, at the zone-boundary point k = (1, 0, 0), is forbidden or nearly so: its Kane energy 2|p|²/m is under 0.01 eV. No transition at that point up to 3.0 eV higher has a mean Kane energy of 1 eV.", "Some polarisation reaches 1 per μm at 2.07 eV, and at 2.18 eV all of them do, a spread of 0.12 eV. The first polarisation lies along b and the last at 3° from a, 90° apart.", "Up to 9 eV, the mean ε₂, smoothed by 0.1 eV, has peaks of 2.7 at 2.9 eV, 1.3 at 5.7 eV and 0.79 at 7.8 eV.", "Light of 589 nm lies above the direct gap, so the index there is the real part of a complex one, which we haven't tested and which can change fast with the wavelength. The mean index rises by 0.0057 from 656 to 486 nm, for an Abbe number of 227.1, which doesn't count, since the crystal absorbs at or near those wavelengths.", "The mean indices, the absorption, its onsets and the efficiency are from n and k averaged over the three principal polarisations, whose permittivities are the eigenvalues of the complex tensor. The electronic permittivity is the mean of those eigenvalues in the static limit, and so needn't be the mean index squared. At 589 nm the three polarisations have indices of 2.03, 2.28 and 2.59, and coefficients 4πk/λ of 0.36, 5.1 and 0.76 per μm. The onsets that are given for single polarisations are for linear ones, which needn't be these. Where the polarisations differ much, a real film or powder can be far from their mean, depending on its grains' size and orientation.", "Sunlight (AM1.5G) offers 13.9 mA/cm² above the band gap of 2.03 eV, of which a film 500 nm thick on a mirror, with no reflection at its front, absorbs 12.9. With only the radiative loss of a perfect absorber with that gap, a film's efficiency would be 20.5%. That is as uncertain as the absorption near the edge.", "The shift exceeds the gap that it corrects, so the strength of the absorption near the edge is uncertain. Where that absorption is strong, the index is uncertain too, even at long wavelengths. In a magnet one shift for all transitions is crude, and those within an ion's own shell, which colour many such crystals, are missing. Local fields, which are strong in a molecule or a molecular ion, would lower the index most along its bonds, and can halve the birefringence. With Am, spin–orbit coupling could lower the edge by anything from almost nothing to about 1.2 eV, and no value from this spectrum is corrected for that. If p, d or f levels of Am form a band edge, spin–orbit coupling mixes them, which can brighten a weak or forbidden transition, though not one that parity forbids, and can shrink the spread between polarisations. r²SCAN misplaces the f levels of Am, so the transitions from or to them are unreliable.", "The remaining notes are on the crystal's structure and ground state.", "The ground state's moments on americium are the spins alone, without the orbital moments that spin–orbit coupling brings. The real moments on americium, and their order, may be quite different, or they may vanish.", "The magnetic order is undecided, since the lowest states are too close to rank with confidence."]}, "run_times": {"this_property": ["HSE06 single point with band energies, 2 runs (24 atoms, 24 k-points, bands at 8 k-points, spin-polarised): 12 to 14 min each on 32 vCPUs (Intel Xeon).", "PBEsol+U single point, 2 runs (24 atoms, 9 k-points, spin-polarised): 32 to 38 s each on 4 vCPUs (Intel Xeon).", "PBEsol+U search for the lowest filling of the orbitals (24 atoms, 9 k-points, spin-polarised, light settings): 2.4 min on 4 vCPUs (Intel Xeon).", "r²SCAN single point with independent-particle optics, 2 runs (24 atoms, 120 k-points, spin-polarised): 49 s (1 k-point for the optics, 65 empty bands) and 18 min (104 empty bands, k·p interpolation between the k-points) on 16 vCPUs.", "Together these used 19 vCPU-hours."]}}